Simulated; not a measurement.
{"formula": "Y2CoPdGe4", "space_group": "Amm2", "property": "plasma frequency and Fermi velocity", "method": {"name": "r²SCAN", "program": "The DFT code and BoltzTraP2 26.3.1", "known_error": "In our tests on 28 metals, its plasma frequencies missed the measured ones by 13% in the median and were mostly too high, most of all in the magnets Fe and FeSn, at 1.7 and 2.6 times the measured."}, "notes": ["BoltzTraP2 interpolated the bands from 265 irreducible k-points. The sums over the Fermi surface are at 300 K, without spin–orbit coupling. The plasma frequency is Drude's, unscreened. All electrons are taken to have one mean free path λ, which isn't calculated. Correlations that make electrons heavier are left out.", "The remaining notes are on the crystal's structure and ground state.", "r²SCAN puts the magnetic metals Cr, Fe and Co too low in energy beside many of their compounds, so one that has been made can seem unstable, most of all where that element is among its competing phases."], "structure": {"cell": {"a": 4.249, "b": 4.144, "c": 16.777}, "sites": [["Y", "2a", 0, 0, 0], ["Y", "2b", 0.5, 0, 0.2137], ["Co", "2a", 0, 0, 0.7874], ["Pd", "2b", 0.5, 0, 0.4307], ["Ge", "2a", 0, 0, 0.3511], ["Ge", "2a", 0, 0, 0.6525], ["Ge", "2b", 0.5, 0, 0.5737], ["Ge", "2b", 0.5, 0, 0.847]], "relaxed_in": "r²SCAN", "starting_structure": "a calculated one from the Open Quantum Materials Database"}, "values": {"plasma_frequency_eV": 4.35, "rms_fermi_velocity_1e5_m_per_s": 5.9, "resistivity_times_mean_free_path_1e-16_ohm_m2": 16.0, "lowest_plasma_frequency_eV": 2.77, "highest_plasma_frequency_eV": 5.02, "resistivity_times_mean_free_path_along_best_axis_1e-16_ohm_m2": 12.0, "resistivity_times_mean_free_path_along_worst_axis_1e-16_ohm_m2": 38.0}, "ground_state": {"method": "r²SCAN", "program": "dft", "energy_above_hull_meV_per_atom": 30, "magnetic_order": "none"}, "notes_on_the_results": {"notes": ["The plasma frequency is 5.02 eV along b, 4.89 along a and 2.77 along c, with a root mean square of 4.35. On their own k-mesh, these sums have 0.38 states per eV and atom at the Fermi level.", "The resistivity times λ is 12.0 × 10⁻¹⁶ Ω m² along b, 12.7 along a and 38.0 along c, with a harmonic mean of 16.0."]}, "run_times": {"this_property": ["r²SCAN single point with band energies (8 atoms, 320 k-points, bands at 112 k-points): 33 s on 4 vCPUs (AMD EPYC).", "r²SCAN single point with band energies, 2 runs (8 atoms, 320 k-points): 18 s (bands at 265 k-points) and 24 s (bands at 320 k-points) on 16 vCPUs (AMD EPYC).", "BoltzTraP2, band interpolation and Boltzmann transport, 2 runs (8 atoms, 6 bands): 5 s (112 irreducible k-points) and 7 s (265 irreducible k-points) on 4 vCPUs (AMD EPYC).", "Together these used 14 vCPU-minutes."]}}